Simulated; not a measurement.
{"series": "added HCl, on bare 4H-SiC(11-20)", "what_changes": "the coverage", "about": "These values are gathered from the members' own records, and the series may have further members that aren't given here. A pair of members is compared in the methods that have both. The methods disagree on it if two put it in opposite orders, each by more than any stated margin, and it's otherwise too close to tell if one is within that margin. Signs are counted likewise. A percentage is null where the mean size is within the margin. Agreement between methods doesn't show that they're right.", "quantities": [{"quantity": "the mean energy of HCl(g) → HCl(surface, split or whole), in eV", "methods_and_checks": ["r²SCAN+rVV10, on the lowest structures that a search on learned potentials and DFT's relaxations found. A mean or a change counts from the starting surface. RPBE, rev-vdW-DF2 and HSE06 are single points on the r²SCAN+rVV10 structures and lattice, and of those only rev-vdW-DF2 has dispersion. The cell keeps the untreated lattice, so a modified layer can be strained. Energies have no zero-point, thermal or spin–orbit terms, and none is a barrier. Against measurements, r²SCAN+rVV10 overbound atoms on metals by a mean 12% of their bonds (28% for halogens), where RPBE erred by 5%, and its shifts of levels were off by 38%. Both missed our marks. No binding energy was checked on a semiconductor."], "members": [{"member": "0.9 per nm², or 1/2 for each (1×1) cell of the unreconstructed face", "note": "The added atoms lie on the surface, and break none of its back bonds. Still whole: 0 of the 1 HCl.", "r²SCAN+rVV10": -3.45, "RPBE": -2.76, "rev-vdW-DF2": -3.26, "HSE06": -3.21}, {"member": "3.7 per nm², or 2 for each (1×1) cell of the unreconstructed face", "note": "The added atoms lie on the surface, and break none of its back bonds. Still whole: 0 of the 4 HCl.", "r²SCAN+rVV10": -3.59, "RPBE": -2.87, "rev-vdW-DF2": -3.39, "HSE06": -3.34}, {"member": "7.5 per nm², or 4 for each (1×1) cell of the unreconstructed face", "note": "The added atoms lie on the surface, and break none of its back bonds. Still whole: 0 of the 8 HCl.", "r²SCAN+rVV10": -3.49, "RPBE": -2.67, "rev-vdW-DF2": -3.26, "HSE06": -3.21}, {"member": "11.2 per nm², or 6 for each (1×1) cell of the unreconstructed face", "note": "Back bonds broken in the cell: 4. Added atoms that lie beneath a neighbour: 0. Atoms other than H, N, O, S and halogens that lie over 1.2 Å from the starting places that they best match: 1 C (up to 3.2 Å; 1 lifted by over 1.5 Å, and at most 2.5) and 2 Si (up to 4.5 Å; 2 lifted by over 1.5 Å, and at most 4.4). Still whole: 0 of the 12 HCl.", "r²SCAN+rVV10": -2.51, "RPBE": -1.83, "rev-vdW-DF2": -2.33, "HSE06": -2.25}, {"member": "14.9 per nm², or 8 for each (1×1) cell of the unreconstructed face", "note": "Back bonds broken in the cell: 14. Added atoms that lie beneath a neighbour: 0. Atoms other than H, N, O, S and halogens that lie over 1.2 Å from the starting places that they best match: 2 C (up to 4.6 Å; 2 lifted by over 1.5 Å, and at most 3.5) and 4 Si (up to 5.8 Å; 4 lifted by over 1.5 Å, and at most 5.2). Still whole: 0 of the 16 HCl. New bonds among the surface's own atoms: 6 C–Si.", "r²SCAN+rVV10": -2.1, "RPBE": -1.47, "rev-vdW-DF2": -1.95, "HSE06": -1.84}], "agreement": {"margin": 0.03, "all methods": {"on_each_member's_sign": {"agree": 5, "disagree": 0}, "on_each_pair's_order": {"agree": 9, "disagree": 1}}, "RPBE against r²SCAN+rVV10": {"on_each_member's_sign": {"agree": 5, "disagree": 0}, "on_each_pair's_order": {"agree": 9, "disagree": 1}, "mean_difference": 0.708, "mean_absolute_difference_as_percent_of_the_mean_size": 23.4, "mean_absolute_difference_in_changes_between_members_as_percent_of_their_mean_size": 10.6}, "rev-vdW-DF2 against r²SCAN+rVV10": {"on_each_member's_sign": {"agree": 5, "disagree": 0}, "on_each_pair's_order": {"agree": 9, "disagree": 0, "too_close_to_tell": 1}, "mean_difference": 0.19, "mean_absolute_difference_as_percent_of_the_mean_size": 6.3, "mean_absolute_difference_in_changes_between_members_as_percent_of_their_mean_size": 4.5}, "HSE06 against r²SCAN+rVV10": {"on_each_member's_sign": {"agree": 5, "disagree": 0}, "on_each_pair's_order": {"agree": 9, "disagree": 0, "too_close_to_tell": 1}, "mean_difference": 0.258, "mean_absolute_difference_as_percent_of_the_mean_size": 8.5, "mean_absolute_difference_in_changes_between_members_as_percent_of_their_mean_size": 2.3}}}, {"quantity": "the rise of the vacuum level over the slab's inside, in eV", "methods_and_checks": [{"for": ["0.9 per nm², or 1/2 for each (1×1) cell of the unreconstructed face", "3.7 per nm², or 2 for each (1×1) cell of the unreconstructed face", "7.5 per nm², or 4 for each (1×1) cell of the unreconstructed face"], "about": "r²SCAN+rVV10, on the lowest structures that a search on learned potentials and DFT's relaxations found. A mean or a change counts from the starting surface. RPBE, rev-vdW-DF2 and HSE06 are single points on the r²SCAN+rVV10 structures and lattice, and of those only rev-vdW-DF2 has dispersion. The cell keeps the untreated lattice, so a modified layer can be strained. Energies have no zero-point, thermal or spin–orbit terms, and none is a barrier. Against measurements, r²SCAN+rVV10 overbound atoms on metals by a mean 12% of their bonds (28% for halogens), where RPBE erred by 5%, and its shifts of levels were off by 38%. Both missed our marks. No binding energy was checked on a semiconductor."}, {"for": ["11.2 per nm², or 6 for each (1×1) cell of the unreconstructed face", "14.9 per nm², or 8 for each (1×1) cell of the unreconstructed face"], "about": "r²SCAN+rVV10, on the lowest structures that a search on learned potentials and DFT's relaxations found. A mean or a change counts from the starting surface. RPBE, rev-vdW-DF2 and HSE06 are single points on the r²SCAN+rVV10 structures and lattice, and of those only rev-vdW-DF2 has dispersion. The cell keeps the untreated lattice, so a modified layer can be strained. Energies have no zero-point, thermal or spin–orbit terms, and none is a barrier. Against measurements, r²SCAN+rVV10 overbound atoms on metals by a mean 12% of their bonds (28% for halogens), where RPBE erred by 5%, and its shifts of levels were off by 38%. Both missed our marks. No binding energy was checked on a semiconductor. A rebuilt layer's shift of levels depends on the structure that its search ended in, which all the methods share. In 76 such layers a second search moved it by a mean 22% (0.24 eV) in r²SCAN+rVV10, and by up to 2 eV, with a change of sign. It moved 78 plain overlayers' shifts by a mean 4%, and seven of those by 0.05 to 0.5 eV."}], "members": [{"member": "0.9 per nm², or 1/2 for each (1×1) cell of the unreconstructed face", "r²SCAN+rVV10": 0.07, "RPBE": 0.08, "rev-vdW-DF2": 0.06, "HSE06": 0.09}, {"member": "3.7 per nm², or 2 for each (1×1) cell of the unreconstructed face", "r²SCAN+rVV10": 0.26, "RPBE": 0.29, "rev-vdW-DF2": 0.22, "HSE06": 0.32}, {"member": "7.5 per nm², or 4 for each (1×1) cell of the unreconstructed face", "r²SCAN+rVV10": 0.42, "RPBE": 0.44, "rev-vdW-DF2": 0.36, "HSE06": 0.52}, {"member": "11.2 per nm², or 6 for each (1×1) cell of the unreconstructed face", "r²SCAN+rVV10": 0.82, "RPBE": 0.85, "rev-vdW-DF2": 0.75, "HSE06": 0.94}, {"member": "14.9 per nm², or 8 for each (1×1) cell of the unreconstructed face", "r²SCAN+rVV10": 0.61, "RPBE": 0.66, "rev-vdW-DF2": 0.55, "HSE06": 0.74}], "agreement": {"margin": 0.03, "all methods": {"on_each_member's_sign": {"agree": 5, "disagree": 0}, "on_each_pair's_order": {"agree": 10, "disagree": 0}}, "RPBE against r²SCAN+rVV10": {"on_each_member's_sign": {"agree": 5, "disagree": 0}, "on_each_pair's_order": {"agree": 10, "disagree": 0}, "mean_difference": 0.028, "mean_absolute_difference_as_percent_of_the_mean_size": 6.4, "mean_absolute_difference_in_changes_between_members_as_percent_of_their_mean_size": 4.9}, "rev-vdW-DF2 against r²SCAN+rVV10": {"on_each_member's_sign": {"agree": 5, "disagree": 0}, "on_each_pair's_order": {"agree": 10, "disagree": 0}, "mean_difference": -0.048, "mean_absolute_difference_as_percent_of_the_mean_size": 11.0, "mean_absolute_difference_in_changes_between_members_as_percent_of_their_mean_size": 7.6}, "HSE06 against r²SCAN+rVV10": {"on_each_member's_sign": {"agree": 5, "disagree": 0}, "on_each_pair's_order": {"agree": 10, "disagree": 0}, "mean_difference": 0.086, "mean_absolute_difference_as_percent_of_the_mean_size": 19.7, "mean_absolute_difference_in_changes_between_members_as_percent_of_their_mean_size": 15.1}}}, {"quantity": "the energy to take off SiCl(g), in eV"}, {"quantity": "the energy to take off SiCl₄(g), in eV", "methods_and_checks": ["r²SCAN+rVV10. Each value is one local removal from the lowest structure that a search found, with ligands from within 5 Å. What stays behind was only relaxed, so a value is an upper bound, and can jump by several eV between members with the atom that was within reach and how well its hole heals. All the methods share those structures, so their agreement doesn't make such a jump a trend in etching. None has been checked against a measurement. RPBE, rev-vdW-DF2 and HSE06 are single points on the r²SCAN+rVV10 structures and lattice, and of those only rev-vdW-DF2 has dispersion. The cell keeps the untreated lattice, so a modified layer can be strained. Energies have no zero-point, thermal or spin–orbit terms, and none is a barrier."], "members": [{"member": "7.5 per nm², or 4 for each (1×1) cell of the unreconstructed face", "note": "Bonds cut: 3 C–Si and 3 Si–Cl. It had 1 of its 4 ligands, and took 3 from other atoms.", "r²SCAN+rVV10": 9.48, "RPBE": 6.65, "rev-vdW-DF2": 8.99, "HSE06": 8.66}, {"member": "11.2 per nm², or 6 for each (1×1) cell of the unreconstructed face", "note": "Bonds cut: 1 C–Si and 1 Si–Cl. It had 3 of its 4 ligands, and took 1 from other atoms.", "r²SCAN+rVV10": 2.38, "RPBE": 1.08, "rev-vdW-DF2": 2.18, "HSE06": 1.78}, {"member": "14.9 per nm², or 8 for each (1×1) cell of the unreconstructed face", "note": "Bonds cut: 1 C–Si and 1 Si–Cl. It had 3 of its 4 ligands, and took 1 from other atoms.", "r²SCAN+rVV10": 2.61, "RPBE": 0.92, "rev-vdW-DF2": 2.4, "HSE06": 1.85}], "agreement": {"margin": 0.03, "all methods": {"on_each_member's_sign": {"agree": 3, "disagree": 0}, "on_each_pair's_order": {"agree": 2, "disagree": 1}}, "RPBE against r²SCAN+rVV10": {"on_each_member's_sign": {"agree": 3, "disagree": 0}, "on_each_pair's_order": {"agree": 2, "disagree": 1}, "mean_difference": -1.94, "mean_absolute_difference_as_percent_of_the_mean_size": 40.2, "mean_absolute_difference_in_changes_between_members_as_percent_of_their_mean_size": 21.5}, "rev-vdW-DF2 against r²SCAN+rVV10": {"on_each_member's_sign": {"agree": 3, "disagree": 0}, "on_each_pair's_order": {"agree": 3, "disagree": 0}, "mean_difference": -0.3, "mean_absolute_difference_as_percent_of_the_mean_size": 6.2, "mean_absolute_difference_in_changes_between_members_as_percent_of_their_mean_size": 4.1}, "HSE06 against r²SCAN+rVV10": {"on_each_member's_sign": {"agree": 3, "disagree": 0}, "on_each_pair's_order": {"agree": 3, "disagree": 0}, "mean_difference": -0.727, "mean_absolute_difference_as_percent_of_the_mean_size": 15.1, "mean_absolute_difference_in_changes_between_members_as_percent_of_their_mean_size": 3.1}}}, {"quantity": "the energy to take off CCl₄(g), in eV", "methods_and_checks": ["r²SCAN+rVV10. Each value is one local removal from the lowest structure that a search found, with ligands from within 5 Å. What stays behind was only relaxed, so a value is an upper bound, and can jump by several eV between members with the atom that was within reach and how well its hole heals. All the methods share those structures, so their agreement doesn't make such a jump a trend in etching. None has been checked against a measurement. RPBE, rev-vdW-DF2 and HSE06 are single points on the r²SCAN+rVV10 structures and lattice, and of those only rev-vdW-DF2 has dispersion. The cell keeps the untreated lattice, so a modified layer can be strained. Energies have no zero-point, thermal or spin–orbit terms, and none is a barrier."], "members": [{"member": "7.5 per nm², or 4 for each (1×1) cell of the unreconstructed face", "note": "Bonds cut: 3 C–Si, 1 C–H and 4 Si–Cl. It had none of its 4 ligands, and took 4 from other atoms.", "r²SCAN+rVV10": 14.26, "RPBE": 11.2, "rev-vdW-DF2": 13.07, "HSE06": 13.22}, {"member": "11.2 per nm², or 6 for each (1×1) cell of the unreconstructed face", "note": "Bonds cut: 2 C–Si, 2 C–H and 4 Si–Cl. It had none of its 4 ligands, and took 4 from other atoms.", "r²SCAN+rVV10": 8.92, "RPBE": 7.13, "rev-vdW-DF2": 8.0, "HSE06": 8.16}], "agreement": {"margin": 0.03, "all methods": {"on_each_member's_sign": {"agree": 2, "disagree": 0}, "on_each_pair's_order": {"agree": 1, "disagree": 0}}, "RPBE against r²SCAN+rVV10": {"on_each_member's_sign": {"agree": 2, "disagree": 0}, "on_each_pair's_order": {"agree": 1, "disagree": 0}, "mean_difference": -2.43, "mean_absolute_difference_as_percent_of_the_mean_size": 20.9, "mean_absolute_difference_in_changes_between_members_as_percent_of_their_mean_size": 23.8}, "rev-vdW-DF2 against r²SCAN+rVV10": {"on_each_member's_sign": {"agree": 2, "disagree": 0}, "on_each_pair's_order": {"agree": 1, "disagree": 0}, "mean_difference": -1.05, "mean_absolute_difference_as_percent_of_the_mean_size": 9.1, "mean_absolute_difference_in_changes_between_members_as_percent_of_their_mean_size": 5.1}, "HSE06 against r²SCAN+rVV10": {"on_each_member's_sign": {"agree": 2, "disagree": 0}, "on_each_pair's_order": {"agree": 1, "disagree": 0}, "mean_difference": -0.9, "mean_absolute_difference_as_percent_of_the_mean_size": 7.8, "mean_absolute_difference_in_changes_between_members_as_percent_of_their_mean_size": 5.2}}}, {"quantity": "the energy to take off SiCl₃(g), in eV"}]}